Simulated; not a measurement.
{"formula": "C15H12N2O2S", "space_group": "P2_1", "property": "orbital make-up of the electronic states", "method": {"name": "r²SCAN+rVV10, with Löwdin's projections of the states", "program": "our DFT code", "known_error": "In our tests on 61 crystals, our DFT code and VASP agreed within 0.05 eV on a centre and 1 point on a share nine times in ten, but another choice of orbitals often changes a share by 10 to 60% of itself, and typically moves a centre by 0.1 eV, or by 0.3 for an early metal's d and 0.7 for a metal's p."}, "notes": ["Our DFT code projects the states on free atoms' orbitals, made orthogonal by Löwdin's method, and our own script averages over energy, so counts and shares are approximate.", "A shell's centre is the mean energy of the middle 80% of its filled states, over all its element's atoms, and its marks are the means around their 10% and 90% points. Its count includes its share of the bonds, so a formally empty shell has one too.", "Energies are from the valence-band top, and states are counted down to −12 eV. A shell may have gaps between its marks, so its centre is a mean and needn't be a level. Weight in a distant band can pull a mark far out, and the centre too.", "The shares of the highest filled and the lowest empty state are means over any states that are degenerate with them. Those within 0.3 eV can differ, since a flatter band nearby can outweigh that state.", "The rest of the states lies in shells that aren't named, such as most elements' outer s, or in no orbital, as between the atoms.", "The remaining notes are on the crystal's structure and ground state.", "In a crystal of molecules, the gap in r²SCAN+rVV10 was typically 35 to 45% narrower than by G₀W₀ in our tests."], "caution": "Some of these results are doubtful; see the notes after them.", "structure": {"cell": {"a": 9.818, "b": 6.312, "c": 10.353, "beta": 98.63}, "sites": [["C", "2a", 0.0217, 0, 0.1114], ["C", "2a", 0.0439, 0.7936, 0.763], ["C", "2a", 0.0576, 0.1785, 0.1896], ["C", "2a", 0.0922, 0.796, 0.4283], ["C", "2a", 0.1138, 0.4358, 0.9181], ["C", "2a", 0.1817, 0.7312, 0.7919], ["C", "2a", 0.2156, 0.5525, 0.8694], ["C", "2a", 0.2648, 0.5367, 0.4136], ["C", "2a", 0.29, 0.8466, 0.7401], ["C", "2a", 0.3104, 0.6411, 0.3091], ["C", "2a", 0.323, 0.3427, 0.4575], ["C", "2a", 0.4132, 0.549, 0.2485], ["C", "2a", 0.4243, 0.2517, 0.3959], ["C", "2a", 0.4578, 0.6012, 0.8617], ["C", "2a", 0.4684, 0.3548, 0.2907], ["H", "2a", 0.0108, 0.8209, 0.4871], ["H", "2a", 0.0195, 0.9325, 0.7026], ["H", "2a", 0.0465, 0.7725, 0.3264], ["H", "2a", 0.1011, 0.9096, 0.0735], ["H", "2a", 0.1427, 0.2985, 0.9785], ["H", "2a", 0.1647, 0.2254, 0.2121], ["H", "2a", 0.1602, 0.9339, 0.4361], ["H", "2a", 0.2695, 0.7938, 0.2751], ["H", "2a", 0.2883, 0.2643, 0.5397], ["H", "2a", 0.3758, 0.3728, 0.9642], ["H", "2a", 0.45, 0.6305, 0.1683], ["H", "2a", 0.4688, 0.1005, 0.4294], ["O", "2a", 0.1646, 0.6107, 0.4788], ["O", "2a", 0.2714, 1.0054, 0.6735], ["N", "2a", 0.3519, 0.4967, 0.9012], ["N", "2a", 0.4244, 0.7593, 0.771], ["S", "2a", 0.3798, 0.0393, 0.0737]], "relaxed_in": "r²SCAN+rVV10", "starting_structure": "a measured one from the Crystallography Open Database"}, "values": {"filled_shells": {"C 2p": {"electrons_per_atom": 2.7, "centre_eV": -5.24, "lower_mark_eV": -9.9, "upper_mark_eV": -1.3}, "H 1s": {"electrons_per_atom": 0.7, "centre_eV": -5.98, "lower_mark_eV": -10.1, "upper_mark_eV": -3.2}, "O 2p": {"electrons_per_atom": 4.4, "centre_eV": -3.97, "lower_mark_eV": -7.5, "upper_mark_eV": -1.1}, "N 2p": {"electrons_per_atom": 3.4, "centre_eV": -6.66, "lower_mark_eV": -11.3, "upper_mark_eV": -1.3}, "S 3p": {"electrons_per_atom": 4.4, "centre_eV": -1.53, "lower_mark_eV": -5.1, "upper_mark_eV": -0.1}}, "shares_within_0.3_eV_of_the_valence_band_top_percent": {"C 2p": 46, "S 3p": 33, "O 2p": 17, "H 1s": 2, "N 2p": 1, "the rest": 2}, "shares_within_0.3_eV_of_the_conduction_band_bottom_percent": {"C 2p": 74, "O 2p": 10, "N 2p": 6, "S 3p": 3, "H 1s": 1, "the rest": 5}, "shares_of_the_highest_filled_state_percent": {"C 2p": 49, "S 3p": 27, "O 2p": 19, "H 1s": 2, "N 2p": 1, "the rest": 2}, "shares_of_the_lowest_empty_state_percent": {"C 2p": 75, "O 2p": 11, "N 2p": 5, "S 3p": 3, "H 1s": 1, "the rest": 5}}, "ground_state": {"method": "r²SCAN+rVV10", "program": "our DFT code", "energy_above_hull_meV_per_atom": 210, "magnetic_order": "none"}, "notes_on_the_results": {"notes": ["What a shell has below the lowest energy that is counted, as in the 2s bands of N, O and F, is left out, so its count can be short. That limit may run through a band here, so the marks and centres of H 1s and N 2p may depend on it."]}, "run_times": {"this_property": ["Our DFT code, r²SCAN+rVV10 single point with density of states (64 atoms, 36 k-points, 324-point k-mesh for the density of states): 3.2 min on 16 vCPUs (AMD EPYC)."]}}